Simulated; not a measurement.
{"formula": "La3CoAl3Si2", "space_group": "P-62m", "property": "relaxed structure and formation energy", "method": {"name": "r²SCAN", "program": "dft", "known_error": "On magnetic metals in our tests, it missed measured formation enthalpies by 0.08 eV per atom and volumes by 2% on average. Its competing phases and elements may have used any of our builds. Put on one zero, their energies agreed within 0.13 meV per atom in nine of ten, but about one magnetic run in fifty ended in another state."}, "notes": ["A learned potential took the relaxation's first steps, and DFT finished it. No distortion of lower symmetry was looked for, except any that an order of spins or orbitals brings, so the crystal may be unstable against one.", "The hull is built from a list of measured and predicted phases of these elements, in the same method. Most of those were relaxed by a learned potential and then loosely by DFT, which in a few left the potential's cell as it was.", "In our tests the cohesive energies of 22 transition metals missed by 0.4 eV per atom on average, and a compound carries its elements' errors in proportion.", "The states at the Fermi level are averaged over about 0.1 eV.", "The formation energy is relative to double hcp La, ferromagnetic fcc Co (lower in r²SCAN than its usual form), fcc Al and diamond Si.", "Our list of phases has no other structure of this formula, so none was compared.", "r²SCAN puts the magnetic metals Cr, Fe and Co too low in energy beside many of their compounds, so one that has been made can seem unstable, most of all where that element is among its competing phases. In our tests, the formation energies of CoSb, Co₂P, Zr₂Co, HfCo₂, FeGe, FeSi and Cr₃Si lay about 0.1 to 0.2 eV per atom above measured ones, but those of Pt's alloys with Cr or Fe (CrPt₃, FePt, FePt₃ and Fe₃Pt) lay about as far below."], "caution": "Some of these results are doubtful; see the notes after them.", "structure": {"cell": {"a": 7.185, "c": 4.378}, "sites": [["La", "3f", 0.4024, 0, 0], ["Co", "1a", 0, 0, 0], ["Al", "3g", 0.7769, 0, 0.5], ["Si", "2d", "1/3", "2/3", 0.5]], "relaxed_in": "r²SCAN", "before_relaxation": {"source": "a calculated one from the Alexandria database", "space_group": "P-62m", "cell": {"a": 7.167, "c": 4.364}, "sites": [["La", "3f", 0.4019, 0, 0], ["Co", "1a", 0, 0, 0], ["Al", "3g", 0.7758, 0, 0.5], ["Si", "2d", "1/3", "2/3", 0.5]]}}, "values": {"formation_energy_eV_per_atom": -0.581, "energy_above_hull_meV_per_atom": 97, "cohesive_energy_eV_per_atom": 4.65, "band_gap_eV": 0.0, "states_at_fermi_level_per_eV_per_atom": 0.31, "unenhanced_sommerfeld_coefficient_mJ_per_K2_per_mol_of_atoms": 0.73, "density_g_per_cm3": 5.2, "volume_Å3_per_atom": 21.75, "magnetic_order": "antiferromagnetic", "kind_of_order_is_decided_in_this_method": true, "net_moment_μB_per_formula_unit": 0.0, "dimensions_of_bonding": 3, "is_polar": false, "nearest_neighbours_Å": {"Co–Al": 2.71, "Al–Si": 2.87, "La–Co": 2.89}, "neighbours": {"La": "1 Co at 2.89 Å, 4 Si at 3.10 Å, 6 Al (4 at 3.33 and 2 at 3.47 Å) and 4 La at 3.79 Å", "Co": "6 Al at 2.71 Å and 3 La at 2.89 Å", "Al": "2 Co at 2.71 Å, 2 Al at 2.78 Å, 2 Si at 2.87 Å and 6 La (4 at 3.33 and 2 at 3.47 Å)", "Si": "3 Al at 2.87 Å and 6 La at 3.10 Å"}, "lowest_mixture_of_other_formulas": [{"formula": "La3Al2Si2", "space_group": "Immm", "share_of_atoms": 0.778, "formation_energy_eV_per_atom": -0.718, "structure_is_by_analogy": true}, {"formula": "CoAl", "space_group": "Pm-3m", "share_of_atoms": 0.222, "formation_energy_eV_per_atom": -0.537, "structure_is_from": "the Materials Project"}], "energy_above_that_mixture_meV_per_atom": 97}, "notes_on_the_results": {"notes": ["Only some starts reach its moments, and DFT often gives such a metal moments that the real one lacks, so this one's may not be real."]}, "run_times": {"relaxation_and_ground_state": ["The learned potential PET-OMat, first guess at the structure, which DFT may not use (9 atoms): 11 s on 4 vCPUs (AMD EPYC).", "r²SCAN single point, 9 runs: from 10 s (9 atoms, 200 k-points, light settings) to 24 s (9 atoms, 200 k-points, spin-polarised, light settings) on 4 vCPUs (Intel Xeon), summing to 2.8 min.", "r²SCAN single point, 3 runs (18 atoms, spin-polarised): from 15 s to 22 s (both of those: 144 k-points, light settings) on 16 vCPUs, summing to 58 s.", "r²SCAN relaxation, 2 runs (9 atoms, 243 k-points): 13 s (4 steps) and 51 s (6 steps) on 4 vCPUs (Intel Xeon).", "r²SCAN relaxation (18 atoms, 135 k-points, spin-polarised, 5 steps): 31 s on 16 vCPUs (AMD EPYC).", "r²SCAN single point with band energies (18 atoms, 294 k-points, bands at 72 k-points, spin-polarised): 46 s on 16 vCPUs (AMD EPYC).", "Together these used 52 vCPU-minutes."]}}